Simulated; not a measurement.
{"formula": "NiCoFeO4", "space_group": "Imma", "property": "Bader charges", "method": {"name": "r²SCAN+U (U = 2.4 eV on Ni, 2.3 eV on Co and 2.5 eV on Fe), with Bader's analysis of the density", "program": "our DFT code", "known_error": "In our tests on over 100 crystals, our DFT code's and VASP's mean charges of an element differed by 0.01 e in the median, and by about 0.3 e at most, in perchlorates, where our DFT code's match a calculation with all the electrons."}, "notes": ["A Bader charge is not an oxidation state: in a salt it's usually smaller, and in an alloy it also counts how the atoms share the space.", "Our own script averages the atoms' charges, and gives any maximum of the density on a bond between two like atoms of a non-metal or metalloid to those atoms.", "The remaining notes are on the crystal's structure and ground state.", "In our tests on oxides, the gap in r²SCAN with a U missed measured ones by 0.5 eV on average, and was about as often too wide as too narrow.", "r²SCAN+U can choose the wrong magnetic order, or give one to a crystal that really has none."], "structure": {"cell": {"a": 5.782, "b": 5.772, "c": 8.254}, "sites": [["Ni", "4a", 0, 0, 0], ["Co", "4c", 0.25, 0.25, 0.25], ["Fe", "4e", 0, 0.25, 0.6164], ["O", "8h", 0, 0.0245, 0.248], ["O", "8i", 0.2411, 0.25, 0.018]], "relaxed_in": "r²SCAN+U (U = 2.4 eV on Ni, 2.3 eV on Co and 2.5 eV on Fe)", "starting_structure": "a guess, made by putting other elements into another crystal's structure, and relaxing or resizing it with learned potentials"}, "values": {"mean_charges_e": {"Ni": 1.34, "Co": 1.54, "Fe": 1.8, "O": -1.17}, "mean_basin_volumes_Å3": {"Ni": 8.1, "Co": 7.2, "Fe": 9.6, "O": 11.0}}, "ground_state": {"method": "r²SCAN+U", "program": "our DFT code", "energy_above_hull_meV_per_atom": 12, "magnetic_order": "ferrimagnetic"}, "run_times": {"this_property": ["Our DFT code, r²SCAN+U single point with Bader charges (14 atoms, 300 k-points, spin-polarised): 3.2 min on 16 vCPUs (AMD EPYC)."]}}